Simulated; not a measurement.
{"formula": "Ir3PtGa4", "space_group": "P4/mmm", "property": "relaxed structure and formation energy", "method": {"name": "r²SCAN", "program": "our DFT code", "known_error": "On alloys and other crystals with few anions or none in our tests, it missed measured formation enthalpies by 0.05 eV per atom and volumes by 1.5% on average. Its competing phases and elements may have used any of our builds. Put on one zero, their energies agreed within 0.13 meV per atom in nine of ten, but about one magnetic run in fifty ended in another state."}, "notes": ["A learned potential took the relaxation's first steps, and DFT finished it. No distortion of lower symmetry was looked for, except any that an order of spins or orbitals brings, so the crystal may be unstable against one.", "The values with spin–orbit coupling rest on a further run, with no atom moved. All the others leave it out. In our tests on six compounds, our DFT code and VASP differed by 0.01 eV per atom on average in the coupling's effect on the formation energy.", "The hull is built from a list of measured and predicted phases of these elements, in the same method. Most of those were relaxed by a learned potential and then loosely by DFT, which in a few left the potential's cell as it was.", "In our tests the cohesive energies of 22 transition metals missed by 0.4 eV per atom on average, and a compound carries its elements' errors in proportion.", "The states at the Fermi level are averaged over about 0.1 eV.", "A label such as Ir1 counts that element's sites, in the structure's order.", "The formation energy is relative to fcc Ir, fcc Pt and α-Ga.", "Our list of phases has no other structure of this formula, so none was compared."], "structure": {"cell": {"a": 2.904, "c": 13.415}, "sites": [["Ir", "1a", 0, 0, 0], ["Ir", "2g", 0, 0, 0.245], ["Pt", "1b", 0, 0, 0.5], ["Ga", "2h", 0.5, 0.5, 0.1218], ["Ga", "2h", 0.5, 0.5, 0.3659]], "relaxed_in": "r²SCAN", "before_relaxation": {"source": "a calculated one from the Alexandria database", "space_group": "P4/mmm", "cell": {"a": 2.937, "c": 13.54}, "sites": [["Ir", "1a", 0, 0, 0], ["Ir", "2g", 0, 0, 0.2447], ["Pt", "1b", 0, 0, 0.5], ["Ga", "2h", 0.5, 0.5, 0.1215], ["Ga", "2h", 0.5, 0.5, 0.3659]]}}, "values": {"formation_energy_eV_per_atom": -0.459, "energy_above_hull_meV_per_atom": 49, "cohesive_energy_eV_per_atom": 5.26, "band_gap_eV": 0.0, "states_at_fermi_level_per_eV_per_atom": 0.22, "unenhanced_sommerfeld_coefficient_mJ_per_K2_per_mol_of_atoms": 0.51, "density_g_per_cm3": 15.42, "volume_Å3_per_atom": 14.14, "magnetic_order": "none", "formation_energy_with_spin_orbit_eV_per_atom": -0.429, "band_gap_with_spin_orbit_eV": 0.0, "states_at_fermi_level_with_spin_orbit_per_eV_per_atom": 0.22, "dimensions_of_bonding": 3, "is_polar": false, "nearest_neighbours_Å": {"Ir–Ga": 2.62, "Pt–Ga": 2.73}, "neighbours": {"Ir1": "8 Ga at 2.62 Å and 4 Ir at 2.90 Å", "Ir2": "8 Ga (4 at 2.62 and 4 at 2.64 Å) and 4 Ir at 2.90 Å", "Pt": "8 Ga at 2.73 Å and 4 Pt at 2.90 Å [cuboctahedron]", "Ga1": "8 Ir (4 at 2.62 and 4 at 2.64 Å) and 4 Ga at 2.90 Å", "Ga2": "4 Ir at 2.62 Å, 4 Pt at 2.73 Å and 4 Ga at 2.90 Å"}, "shortest_distances_of_other_pairs_Å": {"Ir–Pt": 3.42}, "lowest_mixture_of_other_formulas": [{"formula": "IrGa", "space_group": "C2/m", "share_of_atoms": 0.75, "formation_energy_eV_per_atom": -0.441, "structure_is_by_analogy": true}, {"formula": "PtGa", "space_group": "P6_3/mmc", "share_of_atoms": 0.25, "formation_energy_eV_per_atom": -0.708, "structure_is_from": "Alexandria"}], "energy_above_that_mixture_meV_per_atom": 49}, "notes_on_the_results": {"notes": ["The IrGa in the mixture lies 11 meV per atom below a measured form, which is in space group Pm-3m (COD 1523837).", "No lower state came from starting with parallel spins."]}, "run_times": {"relaxation_and_ground_state": ["The learned potential PET-MAD, first guess at the structure, which DFT may not use (8 atoms): 12 s on 4 vCPUs (AMD EPYC).", "Our DFT code, r²SCAN single point, 5 runs (8 atoms): from 8 s (288 k-points, light settings) to 17 s (864 k-points) on 4 vCPUs (AMD EPYC), summing to 62 s.", "Our DFT code, r²SCAN relaxation (8 atoms, 324 k-points, 5 steps): 17 s on 4 vCPUs (AMD EPYC).", "Our DFT code, r²SCAN single point with band energies (8 atoms, 392 k-points, bands at 213 k-points): 24 s on 4 vCPUs (AMD EPYC).", "Our DFT code, r²SCAN single point with density of states (8 atoms, 200 k-points, 1,600-point k-mesh for the density of states): 15 s on 4 vCPUs (AMD EPYC).", "Our DFT code, r²SCAN+SOC single point with density of states (8 atoms, 200 k-points, 1,600-point k-mesh for the density of states): 21 s on 16 vCPUs (AMD EPYC).", "Together these used 14 vCPU-minutes."]}}